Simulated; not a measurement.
{"formula": "Li2CeF6", "space_group": "P-31m", "property": "refractive index and optical absorption", "method": {"name": "r²SCAN by independent particles, moved to HSE06's gap, without excitons, local fields, phonons or spin–orbit coupling", "program": "our DFT code", "known_error": "In our tests on 54 crystals with direct gaps over 1.2 eV, it missed the refractive index measured below the gap by 3% on average, while Abbe numbers were about a quarter too high, and absorption near the edge was often only half the measured."}, "notes": ["r²SCAN misplaces the f levels of Ce, so the transitions from or to them are unreliable.", "The onsets share the error of HSE06's gap. In our three tests on gaps that end in an empty f level, HSE06 without spin–orbit coupling lay 0 to 1.1 eV above the measured optical gap.", "Coordinates of k are in the reciprocal axes of the conventional cell.", "The remaining notes are on the crystal's structure and ground state.", "The gap of a halide in r²SCAN is typically 25 to 35% too narrow, by our tests."], "caution": "Some of these results are doubtful; see the notes after them.", "structure": {"cell": {"a": 5.039, "c": 4.873}, "sites": [["Li", "2c", "1/3", "2/3", 0], ["Ce", "1b", 0, 0, 0.5], ["F", "6k", 0.3463, 0, 0.2326]], "relaxed_in": "r²SCAN", "starting_structure": "a calculated one, made by putting other elements into a structure from the Materials Project or the Crystallography Open Database and relaxing it with the learned potential PET-OMat"}, "values": {"refractive_index_at_long_wavelengths": 1.57, "electronic_permittivity": 2.47, "refractive_index_at_589_nm": 1.59, "refractive_index_at_589_nm_by_polarisation": {"across c": 1.59, "along c": 1.61}, "birefringence_at_long_wavelengths": 0.018, "birefringence_at_589_nm": 0.02, "abbe_number": 39, "onset_of_direct_absorption_at_1_per_μm_eV": 5.29, "onset_above_band_gap_eV": 0.18, "onset_of_direct_absorption_at_10_per_μm_eV": 5.52, "direct_absorption_at_589_nm_per_μm": 0, "efficiency_of_an_ideal_solar_cell_0.5_μm_thick_by_direct_absorption_percent": 0.0}, "ground_state": {"method": "r²SCAN", "program": "our DFT code", "energy_above_hull_meV_per_atom": 3, "magnetic_order": "none"}, "repeats": [{"of": "an absorption spectrum", "report": ["Optical spectrum by independent particles, in VASP with r²SCAN, on the structure that r²SCAN relaxed in our DFT code, without excitons, local fields, phonons or spin–orbit coupling. It takes from our DFT code what the highest bands add to ε₁. VASP's own direct gap at our DFT code's k-point is 3.10 eV, against 3.17 in our DFT code. VASP's spectrum is moved to the first run's gaps in HSE06, which weren't repeated here.", "It gives: Kane energy of the transition across the least direct gap, 0.00 eV; photon energy at which absorption reaches 1 per μm, 5.28 eV; height of the onset of absorption above the band gap, 0.17 eV; absorption coefficient at 589 nm, 0.00 per μm; spread of the onset of absorption between polarisations, 0.15 eV; refractive index at 589 nm, 1.60; birefringence at 589 nm, 0.020; electronic permittivity by independent particles, 2.50; Abbe number, 39.7; long-wave birefringence by independent particles, 0.019; limiting solar efficiency of a film 500 nm thick, 0.0%."]}], "notes_on_the_results": {"notes": ["Every transition is moved up by 1.96 eV, which makes the least direct gap 5.13 eV, as in HSE06. That is also its band gap, to within 0.02 eV.", "The transition across r²SCAN's least direct gap, at a point near k = (0.24, 0, 0), is forbidden or nearly so: its Kane energy 2|p|²/m is under 0.01 eV. No transition at that point up to 3.0 eV higher has a mean Kane energy of 1 eV.", "Some polarisation reaches 1 per μm at 5.27 eV, and at 5.39 eV all of them do, a spread of 0.13 eV. By axis, it is first reached at 5.27 eV across c and 5.39 eV along c.", "Up to 12 eV, the mean ε₂, smoothed by 0.1 eV, has peaks of 2.0 at 6.2 eV, 2.1 at 7.1 eV and 1.3 at 8.2 eV.", "Spin–orbit coupling, which is left out, narrows the band gap by 0.09 eV, and may move the onsets by as much."]}, "run_times": {"this_property": ["Our DFT code, HSE06 single point with band energies (9 atoms, 4×4×4 k-mesh, bands at 1 k-point): 10 s on 16 vCPUs (AMD EPYC).", "Our DFT code, r²SCAN single point with independent-particle optics (9 atoms, 150 k-points, 67 bands, k·p interpolation between the k-points): 30 s on 4 vCPUs (Intel Xeon).", "Our DFT code, r²SCAN single point with independent-particle optics (9 atoms, 150 k-points, 1 k-point for the optics, 27 empty bands): 12 s on 4 vCPUs (Intel Xeon).", "Together these used 5.5 vCPU-minutes."]}}